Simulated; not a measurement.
{"formula": "Zn2MoO4(TeO3)", "space_group": "P2_1", "property": "elastic stiffness", "method": {"name": "r²SCAN, from the stresses under strains of about 1% with the atoms relaxed, at 0 K", "program": "dft", "known_error": "In our tests of r²SCAN on semiconductors and insulators without moments, the bulk modulus was typically 6% from the measured one (167 crystals), and the shear modulus 4%, mostly too high (57)."}, "notes": ["The constants are the independent ones, in Voigt's notation, with x along a and y in the plane of a and b.", "The first three moduli are a polycrystal's, as Hill's means of Reuss's and Voigt's bounds, and they give the sound speeds and the Debye temperature. The hydrostatic bulk modulus is a single crystal's, in the limit of zero pressure. The minimum conductivity is Cahill's estimate of what vibrations alone would carry in the same solid fully disordered, at high temperature, and isn't the crystal's.", "An elastically stable crystal can still have unstable vibrations.", "The values leave out spin–orbit coupling.", "The remaining notes are on the crystal's structure and ground state.", "In a wide-gap oxide of Ti, V, Nb, Ta, Mo or W, the gap in r²SCAN is typically 0 to 15% below the measured edge of absorption, by our tests."], "structure": {"cell": {"a": 5.163, "b": 8.43, "c": 7.267, "beta": 99.53}, "sites": [["Zn", "2a", 0.0233, 0, 0.2616], ["Zn", "2a", 0.4476, 0.176, 0.9859], ["Mo", "2a", 0.4227, 0.67, 0.4832], ["Te", "2a", 0.0141, 0.8886, 0.8574], ["O", "2a", 0.1882, 0.346, 0.954], ["O", "2a", 0.2057, 0.6972, 0.8689], ["O", "2a", 0.2212, 0.5204, 0.5522], ["O", "2a", 0.2454, 0.8484, 0.4473], ["O", "2a", 0.2522, 0.9891, 0.0487], ["O", "2a", 0.2872, 0.1935, 0.3453], ["O", "2a", 0.4966, 0.1096, 0.7337]], "relaxed_in": "r²SCAN", "starting_structure": "a measured one from the Crystallography Open Database"}, "values": {"bulk_modulus_GPa": 51.1, "shear_modulus_GPa": 25.7, "young_modulus_GPa": 66.0, "poisson_ratio": 0.28, "elastically_stable": true, "elastic_constants_GPa": {"C11": 123, "C12": 39.5, "C13": 47.9, "C22": 57.0, "C23": 32.9, "C33": 92.4, "C44": 28.4, "C55": 25.2, "C66": 29.8, "C15": 8.2, "C25": 10.4, "C35": 9.9, "C46": 3.6}, "density_g_per_cm3": 4.96, "hydrostatic_bulk_modulus_GPa": 45.3, "bulk_modulus_bounds_GPa": [45.3, 57.0], "shear_modulus_bounds_GPa": [24.5, 26.8], "universal_anisotropy_index": 0.72, "bulk_over_shear_modulus": 1.99, "young_moduli_along_x_y_z_GPa": [86.9, 38.6, 66.2], "linear_compressibilities_along_x_y_z_per_TPa": [1.83, 14.7, 5.6], "longitudinal_sound_speed_km_per_s": 4.15, "transverse_sound_speed_km_per_s": 2.27, "mean_sound_speed_km_per_s": 2.54, "debye_temperature_K": 312, "minimum_lattice_thermal_conductivity_W_per_m_K": 0.83}, "measured": ["Measured: density 4.978 g/cm³ (monoclinic, from X-ray cell)."], "ground_state": {"method": "r²SCAN", "program": "dft", "energy_above_hull_meV_per_atom": 0, "magnetic_order": "none"}, "run_times": {"this_property": ["r²SCAN relaxation in a fixed cell for the elastic constants, 9 runs (22 atoms, 60 k-points): from 19 s (3 steps) to 53 s (6 steps) on 16 vCPUs (AMD EPYC), summing to 6.0 min."]}}